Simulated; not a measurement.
{"formula": "C12H8MnN2Se3Sn", "space_group": "P-1", "property": "Mössbauer parameters", "of": {"nucleus": "119Sn"}, "method": {"name": "r²SCAN+rVV10", "program": "dft", "known_error": "In our tests its isomer shifts missed 27 measured ones by 0.12 mm/s on average, and its splittings were typically a quarter off, and too large for tin(II)."}, "notes": ["The parameters are for atoms at rest. Velocities are for the γ ray of 23.87 keV. The splitting has the sign of eQVzz, for the excited level's tabulated quadrupole moment Q of −132 mb (Stone, IAEA, INDC(NDS)-0833, 2021).", "The hyperfine field rests on the calculated magnetic order, leaves out its orbital and dipolar parts, and isn't given as a value. At Sb in Pd₂MnSb it was 15% too large (Phys. Rev. C 13, OSTI 7362589).", "The isomer shift is against CaSnO₃ or SnO₂, from the density at the nucleus by a straight line that is fitted to the measured shifts of 27 sites. How well it ranks similar crystals hasn't been tested.", "Spin–orbit coupling is left out, which can move the gradients at and beside Sn. In our tests it moved some heavy elements' by next to nothing, and Bi's in Bi₂Se₃ by over half.", "The gradients are those of the magnetic state, whose order, uneven filling of the orbitals or slight distortion can give a site a gradient or an asymmetry that the structure's symmetry forbids.", "Where the asymmetry is near 1, the signs and Vzz's axis say little.", "The remaining notes are on the crystal's structure and ground state.", "Without a U, the gap in r²SCAN+rVV10 of a compound with moments on an open d shell can be several times too narrow.", "r²SCAN+rVV10 can choose the wrong magnetic order, or give one to a crystal that really has none."], "structure": {"cell": {"a": 9.719, "b": 10.041, "c": 10.085, "alpha": 117.22, "beta": 112, "gamma": 96.56}, "sites": [["N", "2i", 0.0287, 0.1584, 0.4112], ["N", "2i", 0.1837, 0.3298, 0.7548], ["H", "2i", 0.0892, 0.1276, 0.9953], ["H", "2i", 0.1106, 0.7818, 0.1479], ["H", "2i", 0.1325, 0.8823, 0.8168], ["H", "2i", 0.2277, 0.5197, 0.9843], ["H", "2i", 0.3209, 0.8325, 0.4197], ["H", "2i", 0.4349, 0.4569, 0.1587], ["H", "2i", 0.4633, 0.9894, 0.7345], ["H", "2i", 0.5038, 0.2197, 1.0116], ["Mn", "2i", 0.0156, 0.3878, 0.5866], ["Sn", "2i", 0.3174, 0.5206, 0.458], ["C", "2i", 0.0216, 0.0621, 0.8576], ["C", "2i", 0.0472, 0.9255, 0.7581], ["C", "2i", 0.0888, 0.8879, 0.2218], ["C", "2i", 0.1369, 0.1092, 0.4905], ["C", "2i", 0.1729, 0.9746, 0.4005], ["C", "2i", 0.2198, 0.2008, 0.6728], ["C", "2i", 0.2601, 0.4171, 0.9235], ["C", "2i", 0.2934, 0.9342, 0.4923], ["C", "2i", 0.3363, 0.1558, 0.76], ["C", "2i", 0.372, 0.0212, 0.6655], ["C", "2i", 0.3757, 0.3806, 0.0208], ["C", "2i", 0.4136, 0.2496, 0.939], ["Se", "2i", 0.0949, 0.4828, 0.2047], ["Se", "2i", 0.2272, 0.6357, 0.6779], ["Se", "2i", 0.4107, 0.2844, 0.4298]], "relaxed_in": "r²SCAN+rVV10", "starting_structure": "a measured one from the Crystallography Open Database"}, "values": {"sites": {"Sn": {"isomer_shift_mm_per_s": 1.53, "quadrupole_splitting_mm_per_s": -0.74, "Vzz_1e21_V_per_m2": 7.82, "asymmetry": 0.95, "Vzz_axis": "at 89° to its shortest bond (to Se)", "contact_hyperfine_field_T": null}}}, "ground_state": {"method": "r²SCAN+rVV10", "program": "dft", "energy_above_hull_meV_per_atom": 157, "magnetic_order": "antiferromagnetic"}, "notes_on_the_results": {"notes": ["At Sn the calculation gives a contact hyperfine field of size 5.8 T.", "By Löwdin's projections, Sn's valence shell holds 1.24 s and 2.08 p electrons, of which the p orbital along the axis of Vzz holds 0.68 electrons, and the two across it 0.70 each on average. These counts move charge from anions to cations, so they compare only between sites with like neighbours, and to about 0.03 electron. In our tests an imbalance of under 0.2 electron followed the gradient poorly. In a few test crystals an s electron was worth about +3.6 mm/s of shift, and a p electron −0.4."]}, "run_times": {"this_property": ["r²SCAN+rVV10 single point with electric field gradients (54 atoms, 4×4×4 k-mesh, spin-polarised): 3.6 min on 16 vCPUs (AMD EPYC).", "r²SCAN+rVV10 single point (54 atoms, 4×4×4 k-mesh, spin-polarised): 4.7 min on 16 vCPUs (AMD EPYC).", "Together these used 2.2 vCPU-hours."]}}